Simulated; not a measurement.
{"formula": "Y4Si2O7S3", "space_group": "I4_1/amd", "property": "point defect", "of": {"defect": "S vacancy", "site": ["S", "4a", 0, 0.75, 0.125]}, "method": {"name": "r²SCAN supercell at one k-point, searched from several starting structures in PBEsol, corrected for its size, and set against HSE06's band edges", "program": "VASP 6.6.1, with our DFT code for the band edges and the permittivity, and pydefect 0.10.1 for the correction", "known_error": "Seven anion vacancies' levels were 0.6 eV from measured ones on average; formation energies were 0.5 eV off for Schottky and Frenkel pairs, nearly all in halides, and a like calculation of neutral oxygen vacancies was 0.8 eV off."}, "notes": ["The remaining notes are on the crystal's structure and ground state.", "The gap in r²SCAN is typically 20 to 30% too narrow, by our tests."], "caution": "Some of these results are doubtful; see the notes after them.", "structure": {"origin_choice": 2, "cell": {"a": 11.674, "c": 13.638}, "sites": [["Y", "16g", 0.1718, 0.4218, 0.875], ["Y", "16h", 0, 0.0136, 0.3409], ["Si", "16h", 0, 0.1249, 0.0961], ["O", "8e", 0, 0.25, 0.1482], ["O", "16h", 0, 0.0178, 0.1738], ["O", "32i", 0.1224, 0.1089, 0.0415], ["S", "4a", 0, 0.75, 0.125], ["S", "4b", 0, 0.25, 0.375], ["S", "16f", 0.3535, 0, 0]], "relaxed_in": "r²SCAN", "starting_structure": "a measured one from the Crystallography Open Database"}, "values": {"host_band_gap_eV": 3.53, "stable_charges": [2, 1, 0], "further_charges_may_be_stable": true, "transition_levels": [{"charges": "+2/+1", "above_valence_band_eV": 2.8, "below_conduction_band_eV": 0.74}, {"charges": "+1/0", "above_valence_band_eV": 3.28, "below_conduction_band_eV": 0.25}], "formation_energy_with_fermi_level_at_valence_band_top_eV": {"+2": -3.37, "+1": -0.57, "0": 2.71}, "formation_energy_with_fermi_level_in_mid_gap_eV": 0.16, "growth_for_these_energies": {"favours_the_defect": "most", "chemical_potentials_from_elements_at_0_K_eV": {"S": -1.81}, "in_equilibrium_with": ["elemental Si", "solid Y₂S₃ (structure by analogy)", "solid Y₂SiO₄S (structure by analogy)"]}, "opposite_growth": {"chemical_potentials_from_elements_at_0_K_eV": {"S": 0.0}, "in_equilibrium_with": ["elemental S"], "adds_to_formation_energy_eV": 1.81}, "unpaired_electrons": {"+2": 0, "+1": 1, "0": 0}, "capture_of_a_carrier": {"charge_before": 1, "captures": "hole", "zero_phonon_line_eV": 2.8, "relaxation_energy_eV": 0.88, "mean_phonon_energy_meV": 46, "huang_rhys_factor": 19.0, "classical_barrier_to_nonradiative_capture_eV": 1.04, "emission_peak_if_radiative_eV": 1.91, "emission_width_at_300_K_eV": 0.56}}, "ground_state": {"method": "r²SCAN", "program": "our DFT code", "energy_above_hull_meV_per_atom": 0, "magnetic_order": "none"}, "notes_on_the_results": {"notes": ["Charges from +2 to 0 were calculated, in a supercell of 64 atoms whose images lie 10.7 Å apart. There, at one mean-value k-point, away from Γ, VASP relaxed seven defect structures with PBEsol, and then, with r²SCAN, the best at each charge that the defect held. A relaxation stops, often at its first step in the second functional, once it is predicted to gain under 4 meV more in the first or 8 meV in the second, and that gain is counted. One that runs out of steps may have up to 50 meV left. The size correction (after Kumagai and Oba) uses a static permittivity of 16.4 to 19.5 by axis. Of three sites it is on the one that is lowest at a charge of +2, by 1.51 and 1.52 eV in PBEsol. Its other charges were started only there, and on another site its levels may differ.", "Aligned by the mean electrostatic potential, HSE06's valence-band top lies 0.43 eV below r²SCAN's, and its conduction-band bottom 0.13 eV above r²SCAN's, whose gap is 2.97 eV with the supercell's settings. Unless it is said below, a deep level stays put while those edges move, so its depth changes by that edge's shift.", "At a charge of +2, its 4 nearest Y (at first 2.84 Å away) move about 0.2 Å outwards, its 12 nearest O (at first 3.15 to 3.20 Å away) move about 0.15 Å inwards, and its 4 nearest Si (at first 3.35 Å away) move about 0.1 Å inwards. At a charge of +1, with one unpaired electron and 72% of the atoms' spin on four Y, its 4 nearest Y (at first 2.84 Å away) move about 0.1 Å outwards, its 12 nearest O (at first 3.15 to 3.20 Å away) move about 0.1 Å inwards, and its 4 nearest Si (at first 3.35 Å away) move about 0.05 Å inwards. At a charge of 0, its 4 nearest Y (at first 2.84 Å away) move by under 0.05 Å on average, its 12 nearest O (at first 3.15 to 3.20 Å away) move about 0.05 Å inwards, and its 4 nearest Si (at first 3.35 Å away) move by under 0.05 Å on average.", "At a charge of +1 the defect can capture a hole from the valence-band top, which frees 2.80 eV. The atoms then move, by 2.9 amu^½ Å in mass-weighted distance, and give 0.88 eV to phonons, so the emission peaks at 1.91 eV. Of that relaxation, 0.36 eV is the correction for the cell's size, mostly for the ions' polarisation beyond it. The motion and its forces are only those within the cell. By the forces that set off that motion, the phonons' mean energy is 46 meV, and so the Huang–Rhys factor is 19. That makes the band 0.48 eV wide at half its height in the cold, and 0.56 eV at 300 K. The two states' parabolas cross 1.0 eV up, which is the classical barrier to capture without light. Any error in HSE06's gap passes into these energies. Stiff modes rule the phonons' mean energy, so the Huang–Rhys factor is a lower bound. The hole is taken from its band's edge, though by this method it first traps itself in this crystal, by 0.71 eV, which would lower the zero-phonon line by as much. In our tests in GaN, this method's emission peaks were 0.15 to 0.9 eV too low.", "No run was made at a negative charge, since the search stops where PBEsol shows no level of the defect's own for more electrons, so such a state isn't ruled out.", "O₂ is taken as no richer than at 1000 K and 1 bar, and all else is at 0 K. With the Fermi level less than 1.68 eV above the valence-band top its energy is below zero, so it would form until it had pushed the Fermi level back.", "HSE06 often makes so wide a gap too narrow, by a few tenths of an eV or, in the widest, by over 2 eV, so levels may lie further from one edge or both than is given, and one just inside the true gap may be missed. The edges' error also passes into the formation energies of charged states, and of those with a shallow or localised carrier."]}, "run_times": {"this_property": ["Our DFT code, r²SCAN single point (64 atoms, 16 k-points): 24 s on 4 vCPUs (Intel Xeon 6975P-C).", "Our DFT code, HSE06 single point with band energies (64 atoms, 16 k-points, bands at 1 k-point): 4.5 min on 32 vCPUs (AMD EPYC).", "Our DFT code, r²SCAN single point with band energies (64 atoms, 3×3×3 k-mesh, bands at 4 k-points): 14 s on 16 vCPUs (AMD EPYC).", "Our DFT code, r²SCAN DFPT Γ-point phonons, permittivity and Born charges with their ground state (64 atoms, 16 k-points, further k-points of its own for the field's response): 3.7 min on 16 vCPUs (AMD EPYC).", "pydefect, finite-size charge corrections, 9 runs: 2 s each on 4 vCPUs, summing to 18 s.", "Its runs, timed or not, include those on the perfect crystal, and any on an element, but not those behind its hull of competing phases."]}}